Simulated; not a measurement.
{"formula": "CrFeCo14", "space_group": "P4/mmm", "property": "Bader charges", "method": {"name": "r²SCAN, with Bader's analysis of the density", "program": "our DFT code", "known_error": "In our tests on over 100 crystals, our DFT code's and VASP's mean charges of an element differed by 0.01 e in the median, and by about 0.3 e at most, in perchlorates, where our DFT code's match a calculation with all the electrons."}, "notes": ["Sites are numbered by element in the order of the structure's list, and are given only where an element's atoms differ by 0.05 e or more.", "A Bader charge is not an oxidation state: in a salt it's usually smaller, and in an alloy it also counts how the atoms share the space.", "Our own script averages the atoms' charges, and gives any maximum of the density on a bond between two like atoms of a non-metal or metalloid to those atoms.", "Electrons between the atoms, as in an electride, count as an atom's unless the density has a maximum there.", "The remaining notes are on the crystal's structure and ground state.", "r²SCAN puts the magnetic metals Cr, Fe and Co too low in energy beside many of their compounds, so one that has been made can seem unstable, most of all where that element is among its competing phases.", "r²SCAN can give a metal moments that are too large, or that the real one lacks, and can choose the wrong order."], "values": {"mean_charges_e": {"Cr": 0.7, "Fe": 0.34, "Co": -0.07}, "charges_of_unlike_sites_e": {"Co1": 0.04, "Co2": -0.02, "Co3": 0.0, "Co4": -0.17, "Co5": -0.09}, "mean_basin_volumes_Å3": {"Cr": 10.0, "Fe": 10.5, "Co": 11.1}}, "structure": {"cell": {"a": 5.002, "c": 7.055}, "sites": [["Cr", "1a", 0, 0, 0], ["Fe", "1c", 0.5, 0.5, 0], ["Co", "1b", 0, 0, 0.5], ["Co", "1d", 0.5, 0.5, 0.5], ["Co", "2e", 0, 0.5, 0.5], ["Co", "2f", 0, 0.5, 0], ["Co", "8r", 0.2502, 0.2502, 0.254]], "relaxed_in": "r²SCAN", "starting_structure": "a calculated one from the Alexandria database"}, "ground_state": {"method": "r²SCAN", "program": "our DFT code", "energy_above_hull_meV_per_atom": 84, "magnetic_order": "ferrimagnetic"}, "run_times": {"this_property": ["Our DFT code, r²SCAN single point with Bader charges (16 atoms, 1,210 k-points, spin-polarised): 3.1 min on 16 vCPUs (Intel Xeon)."]}}